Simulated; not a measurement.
{"title": "On bare amorphous HfO₂, one Hf atom takes 3 acac", "sort": "removal by an acid", "process": "A model of a step in thermal atomic layer etching. Materials and reagents are varied systematically, so this pair needn't be a known or workable etch.", "surface": "bare amorphous HfO₂. The reacting atom is one of the top Hf atoms, chosen for its low coordination. It starts with 5 O as neighbours.", "notation": "Each energy is that of its equation's right side less the left, so it's negative where energy is released. What isn't in square brackets is a gas. acac is acetylacetonate.", "series": [{"series": "On oxides, a metal atom takes 3 acac", "what_changes": "the surface", "here": "bare amorphous HfO₂"}, {"series": "On bare amorphous HfO₂, one Hf atom takes 3 of an anionic ligand", "what_changes": "the ligand", "here": "acac"}, {"series": "On bare amorphous HfO₂, one Hf atom takes one acac after another", "what_changes": "their number", "here": 3}], "method": {"slab": "The slab was cut from a glass that the learned potential PET-MAD-S 1.6 quenched from the melt, and that r²SCAN+rVV10 relaxed to zero stress. Its lower part is held, and carries three split water molecules. That potential placed the water, and annealed the slab, and r²SCAN+rVV10 then chose among several forms. For this record DFT relaxed all but the 49 held atoms of the slab's 93 (Hf₂₈H₆O₅₉), in a periodic cell of 11.05 by 10.82 Å at 92° (1.19 nm²) that is 30 Å high.", "dft": "Plane-wave PAW DFT in our DFT code, with a cutoff of 570 eV (around which the plane waves fade out), the Γ point alone, Gaussian smearing of 0.02 eV and a dipole correction. Each gas is one molecule in a box, at the same cutoff. Structures were converged on r²SCAN+rVV10's own forces, to 0.03 eV/Å unless a doubt says otherwise, by our optimiser, in which a learned potential only chooses the next point. Each energy is then a single point with a search for lower electronic states, magnetic ones included. The values in HSE06-D3(BJ), rev-vdW-DF2, RPBE and ωB97M-V are such single points on r²SCAN+rVV10's structures, and not those methods' own minima or saddles. RPBE has no dispersion term, so can put a state that dispersion binds, as it does a large adsorbed molecule, far too high.", "search": "Each changed surface was searched with the potential PET-MAD-S 1.6, learned from r²SCAN without spin, with D3(BJ) added, in 672 to 816 relaxations from random starts, short hot dynamics, ligands placed anew, hops of anions and hops of protons. Only forms in which every ligand is whole and bonded to the reacting atom, and no other metal atom has moved by over 1.6 Å, were counted. Those counts include a deeper search, from new starts and with more moves of anions, for the surface with 2 acac on its Hf atom and 2 H on its O atoms and the surface with 3 acac on its Hf atom and 3 H on its O atoms. Molecules' shapes and spins were searched with the learned potential OrbMol-v2. DFT relaxed the lowest one or few of each, and its own lowest is given. A lower form may exist."}, "known_errors": ["This sort missed our check against whether acetylacetone etches oxide powders continuously, a little or not at all, which tests only an order. Over 9 cases, the energy of an atom's whole removal from one flat face in r²SCAN+rVV10 put 7 of 20 like pairs (35%) in the measured order, where the mark was 75% and chance gives 50%. So these energies alone don't tell which oxides an acid etches. No other acid was tested. Split afterwards, 4 of 6 pairs of one valence were right, but only 3 of the other 14. The likely reason is that these energies lack the entropy of the gas that is used up, and so favour a metal that takes more ligands.", "A search with twice the effort and another seed led DFT to a form of one of the changed surfaces over 0.1 eV lower in 11 of 46 repeated cases (by up to 1.33 eV). Those repeats were made without any deeper search. On halides, slabs with 1.5 to 2.1 times the atoms changed 12 cases' energies by 0.076 eV on average (2.1% of their mean size), and by at most 0.22. VASP, on the same structures and where it found the same total moments, changed 26 cases' energies by 0.035 eV on average (1.3% of their mean size), and by at most 0.18. A finer k-mesh changed 24 cases' energies by 0.007 eV on average (0.2% of their mean size), and by at most 0.08.", "With two or more ligands on the atom, one search alone can miss a far lower form. ", "Molecules and crystals passed our check of the changes between like cases, against measured or tabulated enthalpies, which include the vibrations that these energies lack. r²SCAN+rVV10's mean errors, with their shares of the enthalpies' mean size, were 0.17 eV (5%) for 19 sublimations of halides, 0.10 eV (9%) for 13 gaseous dimers and adducts, 0.31 eV (33%) for 9 gas reactions that each exchange two to four F for Cl (half of it from InF₃ alone) and 0.33 eV (35%) for 4 reactions that form gaseous acetylacetonates. In the first two groups its values mostly lie above the enthalpies. On r²SCAN+rVV10's structures the four shares were 4, 8, 50 and 52% in HSE06-D3(BJ); 11, 10, 39 and 46% in rev-vdW-DF2; 43, 42, 41 and 53% in RPBE; 4, 5, 35 and 24% in ωB97M-V.", "Energies are electronic ones, extrapolated to no smearing, with no zero-point, thermal or entropy terms and no spin–orbit coupling. They hold for this slab and coverage, and the slab's size wasn't varied for this case.", "These are differences between minima. No barrier was calculated, nor any decomposition of the ligands, and each gas is the one written molecule, though some would condense or form larger ones."], "doubts": ["This is one patch of 1.2 nm² of one glass, whose sites differ from each other and from other patches'.", "Some of these results are doubtful; see the notes after them."], "values": [{"quantity": "energy to take up the last ligand from its acid", "definition": "[the surface with 2 acac on its Hf atom and 2 H on its O atoms] + Hacac → [the surface with 3 acac on its Hf atom and 3 H on its O atoms]", "eV": {"r²SCAN+rVV10": -1.24, "HSE06-D3(BJ)": -1.15, "rev-vdW-DF2": -1.15, "RPBE": -0.45, "ωB97M-V": -1.21}, "agreement": "The 4 methods with dispersion agree on the sign, and span 0.09 eV, or 7% of r²SCAN+rVV10's value. RPBE, without dispersion, has the same sign as r²SCAN+rVV10."}], "notes": ["In the search for the surface with 2 acac on its Hf atom and 2 H on its O atoms, the learned potential met a form 0.69 eV below its own lowest, in which a ligand was no longer bonded to the reacting atom, and which DFT didn't calculate. That form was passed over, so the state may be metastable.", "In the search for the surface with 3 acac on its Hf atom and 3 H on its O atoms, the learned potential met a form 0.28 eV below its own lowest, in which a ligand was no longer bonded to the reacting atom, and which DFT didn't calculate. That form was passed over, so the state may be metastable.", "With 3 acac, the Hf atom has moved 2.8 Å from its site, and is already partly removed.", "With 3 acac, a ligand is mainly bonded to a neighbouring Hf atom."], "states": {"about": "All of these are r²SCAN+rVV10's, unless a key names another method. An atom's number is its place in the cell, and a bonded neighbour is any atom within about 1.3 times the sum of the covalent radii. A slab's gap and edges are those of the whole thin slab at its k-points, surface states and underside included, so they aren't the material's own. The dipole is the whole cell's, and is positive where its positive end is on top. Numbers differ from state to state. Positions are those of the reacting atom, its ligands and their bonded neighbours, or of the atoms around a vacancy, with the vacuum along +z.", "each": [{"state": "the starting surface", "formula": "Hf₂₈H₆O₅₉", "bonded_neighbours_Å": {"Hf84": "O68 2.01, O83 2.01, O54 2.02, O81 2.06, O78 2.22"}, "bonds_that_tie_it_to_the_surface_Å": {"Hf84": [2.01, 2.01, 2.02, 2.06, 2.22]}, "bader_charges_e": {"Hf84": 2.67}, "gap_eV": {"r²SCAN+rVV10": 4.29, "HSE06-D3(BJ)": 5.35}, "band_edges_from_the_vacuum_eV": {"r²SCAN+rVV10": {"highest_filled": -7.09, "lowest_empty": -2.8}, "HSE06-D3(BJ)": {"highest_filled": -7.79, "lowest_empty": -2.43}}, "dipole_e_Å": -0.37, "positions_Å": "O54 0.50 6.81 13.90; O68 3.05 8.14 14.26; O78 0.85 4.96 15.83; O81 3.36 5.31 15.56; O83 0.99 8.44 15.93; Hf84 1.97 6.80 15.29"}, {"state": "the surface with 2 acac on its Hf atom and 2 H on its O atoms", "formula": "Hf₂₈C₁₀H₂₂O₆₃", "other_starts_relaxed_by_dft_lie_higher_by_eV": [0.1, 0.36, 0.52, 0.65, 0.84, 0.86], "bonded_neighbours_Å": {"Hf84": "O81 2.07, O68 2.08, O83 2.15, O78 2.15, O114 2.17, O94 2.23, O54 2.35", "H122": "O72 0.98", "H123": "O82 0.96"}, "bonds_that_tie_it_to_the_surface_Å": {"Hf84": [2.07, 2.08, 2.15, 2.15, 2.35]}, "ligands'_bonds_to_metal_atoms_Å": ["acac: O94–Hf84 2.23, O100–Hf79 2.16", "acac: O108–Hf71 2.12, O114–Hf84 2.17"], "rise_from_its_starting_place_Å": 0.31, "bader_charges_e": {"Hf84": 2.77, "O94": -1.25, "O100": -1.3, "O108": -1.28, "O114": -1.25, "sum over the ligands": -1.45}, "gap_eV": {"r²SCAN+rVV10": 2.93, "HSE06-D3(BJ)": 3.75}, "dipole_e_Å": 0.68}, {"state": "the surface with 3 acac on its Hf atom and 3 H on its O atoms", "formula": "Hf₂₈C₁₅H₃₀O₆₅", "other_starts_relaxed_by_dft_lie_higher_by_eV": [0.11, 0.11, 0.36], "bonded_neighbours_Å": {"Hf84": "O81 1.99, O78 2.07, O100 2.08, O94 2.11, O117 2.14, O111 2.15, O131 2.70", "H108": "O83 0.97", "H109": "O68 0.96", "H110": "O82 0.96"}, "bonds_that_tie_it_to_the_surface_Å": {"Hf84": [1.99, 2.07]}, "ligands'_bonds_to_metal_atoms_Å": ["acac: O94–Hf84 2.11, O100–Hf84 2.08", "acac: O111–Hf84 2.15, O117–Hf84 2.14", "acac: O125–Hf74 2.23, O131–Hf79 2.24, O131–Hf84 2.70"], "rise_from_its_starting_place_Å": 2.37, "bader_charges_e": {"Hf84": 2.75, "O94": -1.25, "O100": -1.25, "O111": -1.25, "O117": -1.26, "O125": -1.25, "O131": -1.29, "sum over the ligands": -2.11}, "gap_eV": {"r²SCAN+rVV10": 3.18, "HSE06-D3(BJ)": 4.18}, "band_edges_from_the_vacuum_eV": {"r²SCAN+rVV10": {"highest_filled": -5.28, "lowest_empty": -2.1}, "HSE06-D3(BJ)": {"highest_filled": -5.91, "lowest_empty": -1.73}}, "dipole_e_Å": 0.88, "positions_Å": "O68 3.17 8.23 14.28; Hf74 5.09 1.09 16.49; O78 0.70 4.69 16.10; Hf79 1.91 3.20 15.15; O81 3.24 4.84 16.20; O82 3.47 -0.40 16.64; O83 0.91 8.93 15.91; Hf84 1.95 5.25 17.66; O94 3.20 6.93 17.95; C95 4.41 6.97 18.38; C96 5.18 8.19 18.03; C97 4.98 5.96 19.16; C98 4.31 4.80 19.57; C99 5.01 3.78 20.40; O100 3.10 4.53 19.24; H101 4.78 9.06 18.56; H102 5.07 8.41 16.97; H103 6.24 8.09 18.28; H104 6.01 6.09 19.47; H105 5.34 3.00 19.71; H106 4.30 3.34 21.11; H107 5.87 4.19 20.92; H108 1.17 8.35 16.64; H109 3.06 7.47 14.86; H110 2.93 -0.51 17.43; O111 0.44 4.38 18.92; C112 -0.75 4.73 19.21; C113 -1.63 3.70 19.86; C114 -1.27 6.00 18.96; C115 -0.54 7.05 18.40; C116 -1.14 8.42 18.40; O117 0.65 6.93 17.95; H118 -2.39 4.16 20.48; H119 -1.02 3.01 20.44; H120 -2.14 3.13 19.08; H121 -2.29 6.21 19.28; H122 -1.04 8.85 19.40; H123 -2.21 8.39 18.17; H124 -0.63 9.08 17.70; O125 4.52 0.86 18.63; C126 3.53 0.78 19.41; C127 3.82 0.21 20.77; C128 2.18 1.06 19.10; C129 1.58 1.77 18.05; C130 0.12 1.55 17.81; O131 2.21 2.59 17.28; H132 4.82 0.53 21.09; H133 3.84 -0.88 20.71; H134 3.08 0.50 21.52; H135 1.47 0.64 19.81; H136 0.03 0.72 17.11; H137 -0.33 2.43 17.35; H138 -0.41 1.29 18.72"}, {"state": "Hacac", "formula": "C₅H₈O₂", "bonded_neighbours_Å": {"H1": "O8 1.03"}, "bader_charges_e": {"H1": 0.65, "O8": -1.2}}]}, "notes_on_the_results": {"doubts": ["In the surface with 2 acac on its Hf atom and 2 H on its O atoms the ligands come within 2.3 Å of their periodic images, so its energy is that of a crowded layer.", "In the surface with 3 acac on its Hf atom and 3 H on its O atoms the ligands come within 2.5 Å of their periodic images, so its energy is that of a crowded layer."]}, "run_times": ["r²SCAN+rVV10 relaxation in our DFT code, with the learned potential PET-MAD choosing the steps, 12 runs (93 to 138 atoms): 36 to 269 s each on 16 vCPUs (AMD EPYC, AMD EPYC 9755, Intel Xeon, Intel Xeon 6975P-C, Intel Xeon Platinum 8488C).", "r²SCAN+rVV10 single point in our DFT code, with a search for lower electronic states, 12 runs (93 to 138 atoms): 101 to 352 s each on 16 vCPUs (AMD EPYC, AMD EPYC 9755, Intel Xeon, Intel Xeon 6975P-C).", "search for low forms with the learned potential PET-MAD and D3(BJ), 7 runs (96 to 138 atoms): 1,738 to 5,754 s each on 16 vCPUs (AMD EPYC, Intel Xeon).", "search for low forms with the learned potential PET-MAD and D3(BJ) (93 atoms): 1,671 s on 32 vCPUs (AMD EPYC).", "rev-vdW-DF2 single point in our DFT code, with a search for lower electronic states, 3 runs (93 to 138 atoms): 45 to 70 s each on 16 vCPUs (AMD EPYC).", "RPBE single point in our DFT code, with a search for lower electronic states, 3 runs (93 to 138 atoms): 38 to 59 s each on 16 vCPUs (AMD EPYC).", "HSE06-D3(BJ) single point in our DFT code, with a search for lower electronic states, 2 runs (93 to 138 atoms): 17 to 20 s each on one H200.", "ωB97M-V single point in our DFT code, with a search for lower electronic states, 2 runs (93 to 138 atoms): 44 to 49 s each on one H200.", "HSE06-D3(BJ) single point in our DFT code, with a search for lower electronic states (123 atoms): 1,739 s on 16 vCPUs (Intel Xeon).", "ωB97M-V single point in our DFT code, with a search for lower electronic states (123 atoms): 3,702 s on 16 vCPUs (Intel Xeon).", "search for a molecule's low forms with the learned potential OrbMol-v2 (15 atoms): 105 s on 8 vCPUs (AMD EPYC).", "r²SCAN+rVV10 relaxation of a molecule in our DFT code, with the learned potential OrbMol-v2 choosing the steps (15 atoms): 28 s on 16 vCPUs (AMD EPYC).", "r²SCAN+rVV10 single point of a molecule in our DFT code, with a search for lower electronic states (15 atoms): 48 s on 8 vCPUs (AMD EPYC).", "rev-vdW-DF2 single point of a molecule in our DFT code, with a search for lower electronic states (15 atoms): 30 s on 8 vCPUs (AMD EPYC).", "RPBE single point of a molecule in our DFT code, with a search for lower electronic states (15 atoms): 18 s on 8 vCPUs (AMD EPYC).", "HSE06-D3(BJ) single point of a molecule in our DFT code, with a search for lower electronic states (15 atoms): 13 s on one H200.", "ωB97M-V single point of a molecule in our DFT code, with a search for lower electronic states (15 atoms): 21 s on one H200."]}